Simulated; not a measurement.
{"formula": "Pd5CuGe", "space_group": "C2/c", "property": "plasma frequency and Fermi velocity", "method": {"name": "r²SCAN", "program": "The DFT code and BoltzTraP2 26.3.1", "known_error": "In our tests on 28 metals, its plasma frequencies missed the measured ones by 13% in the median and were mostly too high, most of all in the magnets Fe and FeSn, at 1.7 and 2.6 times the measured."}, "notes": ["BoltzTraP2 interpolated the bands from 2152 irreducible k-points. The sums over the Fermi surface are at 300 K, without spin–orbit coupling. The plasma frequency is Drude's, unscreened. All electrons are taken to have one mean free path λ, which isn't calculated. Correlations that make electrons heavier are left out."], "values": {"plasma_frequency_eV": 3.9, "rms_fermi_velocity_1e5_m_per_s": 4.88, "resistivity_times_mean_free_path_1e-16_ohm_m2": 17.0, "lowest_plasma_frequency_eV": 3.33, "highest_plasma_frequency_eV": 4.37, "resistivity_times_mean_free_path_along_best_axis_1e-16_ohm_m2": 15.0, "resistivity_times_mean_free_path_along_worst_axis_1e-16_ohm_m2": 21.7}, "structure": {"cell": {"a": 6.866, "b": 13.151, "c": 4.8, "beta": 107.31}, "sites": [["Pd", "4e", 0, 0.2004, 0.25], ["Pd", "8f", 0.1591, 0.4376, 0.5952], ["Pd", "8f", 0.2223, 0.1447, 0.8402], ["Cu", "4a", 0, 0, 0], ["Ge", "4e", 0, 0.7091, 0.25]], "relaxed_in": "r²SCAN", "starting_structure": "a calculated one from the Alexandria database"}, "ground_state": {"method": "r²SCAN", "program": "dft", "energy_above_hull_meV_per_atom": 33, "magnetic_order": "none"}, "notes_on_the_results": {"notes": ["The plasma frequency is 4.37 eV along b, 3.94 at 4° from the normal to the ab plane and 3.33 at 4° from a, with a root mean square of 3.90. On their own k-mesh, these sums have 0.36 states per eV and atom at the Fermi level.", "The resistivity times λ is 15.0 × 10⁻¹⁶ Ω m² along b, 15.8 at 4° from the normal to the ab plane and 21.7 at 4° from a, with a harmonic mean of 17.0."]}, "run_times": {"this_property": ["r²SCAN single point with band energies, 11 runs (14 atoms, 216 k-points): from 11 s (bands at 124 k-points) to 63 s (bands at 538 k-points) on 16 vCPUs, summing to 7.1 min.", "BoltzTraP2, band interpolation and Boltzmann transport, 4 runs (14 atoms, 6 bands): from 4 s (124 irreducible k-points) to 21 s (2,152 irreducible k-points) on 4 vCPUs (AMD EPYC), summing to 37 s.", "Together these used 1.9 vCPU-hours."]}}